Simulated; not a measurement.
{"formula": "IrPdPt6", "space_group": "P4/mmm", "property": "optical response and colour of a metal", "method": {"name": "r²SCAN", "program": "dft", "known_error": "In our tests on 21 metals, its reflectance near 633 nm missed the measured one by 4 percentage points in the median, but by 19 to 28 in copper, TiN and AuAl₂, and in an earlier test by 38 in VN."}, "notes": ["The spectrum is that of independent particles, without local fields or spin–orbit coupling. The free electrons' damping isn't calculated, but taken as 0.1 eV. The transitions between bands are smeared by 0.1 eV, and their lifetimes, which would smooth peaks and dips, are left out.", "A reflectance is a flat surface's at normal incidence, and the colour is that of its mirror reflection in daylight. They and ε are means over polarisations. The film is free-standing and has that mean ε, and the sunlight is AM1.5G. The sphere is far smaller than the wavelength, and a value for a range is a mean over photon energy.", "These are the figures of the magnetic order that is given, and can change much with that order. The plasma energy and colour can be far off if the moments are false.", "The lowest plasmon is taken as the first energy at which ε₁ rises through zero with an ε₂ under 2, or under 5 if that zero is sharp."], "caution": "The crystal's structure or ground state is in some doubt; see the notes after the results.", "values": {"unscreened_plasma_energy_of_free_electrons_eV": 6.36, "least_unscreened_plasma_energy_over_polarisations_eV": 5.38, "polarisation_of_plasmon_and_onset": "across c", "lowest_plasmon_eV": null, "interband_onset_eV": null, "reflectance_percent": {"450 nm": 72, "550 nm": 76, "633 nm": 78, "650 nm": 78}, "permittivity_at_633_nm": {"ε1": -25, "ε2": 25}, "interband_ε2": {"0.5 eV": 215, "0.75 eV": 122, "1 eV": 67, "1.25 eV": 45, "1.5 eV": 34, "2 eV": 23, "3 eV": 12, "5 eV": 4.4}, "plasmonic_quality_−ε1/ε2_at_633_nm": 1.0, "colour_CIELAB": {"L*": 90, "a*": 0, "b*": 3, "C*": 3}, "sunlight_absorbed_by_an_opaque_piece_percent": 20, "daylight_through_a_10_nm_film_percent": 15, "width_of_hyperbolic_range_eV": 0.0, "absorption_of_a_small_sphere_in_water_um2_per_um3": {"400 to 700 nm": 9.9, "700 to 1350 nm": 1.8}, "mean_interband_ε2_from_800_to_2500_nm": 88}, "structure": {"cell": {"a": 3.926, "c": 7.841}, "sites": [["Ir", "1a", 0, 0, 0], ["Pd", "1b", 0, 0, 0.5], ["Pt", "1c", 0.5, 0.5, 0], ["Pt", "1d", 0.5, 0.5, 0.5], ["Pt", "4i", 0, 0.5, 0.2469]], "relaxed_in": "r²SCAN", "starting_structure": "a calculated one from the Alexandria database"}, "ground_state": {"method": "r²SCAN", "program": "dft", "energy_above_hull_meV_per_atom": 37, "magnetic_order": "ferromagnetic"}, "notes_on_the_results": {"notes": ["The free electrons' plasma energy is 6.36 eV (6.8 across c and 5.4 along c). The plasmon is given for light polarised across c, where the crystal conducts best. That polarisation's ε₁ first rises through zero at 6.48 eV, but with an ε₂ of 3.2 that is too damped to count as a plasmon. With such a loss a zero counts only if its width is under a fifth of its energy, and this one's width is 2.71 eV. That polarisation has no plasmon up to 24 eV.", "For light polarised across c, the ε₂ of the transitions between bands is already over 1 at 0.3 eV, the lowest energy that is looked at, so no onset is given.", "The absorption of a small sphere of it in water has no strong, clear peak between 0.5 and 5 eV, but rises to 120 μm² per μm³ by 5 eV. The sphere's plasmon needs ε₁ near −3.5 and a small ε₂.", "The remaining notes are on the crystal's structure and ground state.", "DFT often gives a metal weak moments that the real one lacks, so this one's may not be real.", "The ground state leaves out spin–orbit coupling, which is strong on Ir, and can change or remove the moments, and with them the order and any gap."]}, "run_times": {"this_property": ["r²SCAN single point with independent-particle optics (8 atoms, 810 k-points, 405-point k-mesh for the optics, 154 bands, k·p interpolation between the k-points, spin-polarised): 5.7 min on 4 vCPUs (Intel Xeon)."]}}